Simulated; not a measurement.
{"formula": "ZrTiPd14", "space_group": "P4/mmm", "property": "plasma frequency and Fermi velocity", "method": {"name": "r²SCAN", "program": "The DFT code and BoltzTraP2 26.3.1", "known_error": "In our tests on 28 metals, its plasma frequencies missed the measured ones by 13% in the median and were mostly too high, most of all in the magnets Fe and FeSn, at 1.7 and 2.6 times the measured."}, "notes": ["BoltzTraP2 interpolated the bands from 10115 irreducible k-points. The sums over the Fermi surface are at 300 K, without spin–orbit coupling. The plasma frequency is Drude's, unscreened. All electrons are taken to have one mean free path λ, which isn't calculated. Correlations that make electrons heavier are left out."], "structure": {"cell": {"a": 5.57, "c": 7.841}, "sites": [["Zr", "1a", 0, 0, 0], ["Ti", "1c", 0.5, 0.5, 0], ["Pd", "1b", 0, 0, 0.5], ["Pd", "1d", 0.5, 0.5, 0.5], ["Pd", "2e", 0, 0.5, 0.5], ["Pd", "2f", 0, 0.5, 0], ["Pd", "8r", 0.2528, 0.2528, 0.2455]], "relaxed_in": "r²SCAN", "starting_structure": "a calculated one from the Alexandria database"}, "values": {"plasma_frequency_eV": 3.96, "rms_fermi_velocity_1e5_m_per_s": 3.2, "resistivity_times_mean_free_path_1e-16_ohm_m2": 12.2, "lowest_plasma_frequency_eV": 3.48, "highest_plasma_frequency_eV": 4.17, "resistivity_times_mean_free_path_along_best_axis_1e-16_ohm_m2": 11.4, "resistivity_times_mean_free_path_along_worst_axis_1e-16_ohm_m2": 14.2}, "ground_state": {"method": "r²SCAN", "program": "dft", "energy_above_hull_meV_per_atom": 34, "magnetic_order": "none"}, "notes_on_the_results": {"notes": ["The plasma frequency is 4.17 eV in the ab plane and 3.48 along c, with a root mean square of 3.96. On their own k-mesh, these sums have 0.89 states per eV and atom at the Fermi level.", "The resistivity times λ is 11.4 × 10⁻¹⁶ Ω m² in the ab plane and 14.2 along c, with a harmonic mean of 12.2."]}, "run_times": {"this_property": ["r²SCAN single point with band energies, 39 runs (16 atoms, 245 k-points): from 16 s (bands at 468 k-points) to 97 s (bands at 320 k-points) on 16 vCPUs, summing to 27 min.", "BoltzTraP2, band interpolation and Boltzmann transport, 5 runs (16 atoms, 14 bands): from 5 s (40 irreducible k-points) to 20 s (1,404 irreducible k-points) on 4 vCPUs (AMD EPYC), summing to 47 s.", "BoltzTraP2, band interpolation and Boltzmann transport, 2 runs (16 atoms, 14 bands): 68 s (3,672 irreducible k-points) and 9.8 min (10,115 irreducible k-points) on 32 vCPUs (Intel Xeon).", "Together these used 13 vCPU-hours."]}}